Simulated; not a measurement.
{"formula": "Mn2Fe5Al", "space_group": "I4/mmm", "property": "magnetocrystalline anisotropy and orbital moments", "method": {"name": "r²SCAN with spin–orbit coupling, in the projected form, by second variation, summed by tetrahedra, without the spins' canting", "program": "dft", "known_error": "On 20 ferromagnetic metals in our tests, given their measured structures and orders, it had the measured easy direction for 16 and the anisotropy constant within a factor of two for 10, but another order can reverse its sign. r²SCAN has no unique form for spins that can tilt. On 60 random magnets with small cells, in the DFT code but with smearing, older PAW data and coarser k-meshes, the spin–orbit part in its multicollinear form, which we trust less, differed from the projected form's by a median of 21%, and had the other sign for 6."}, "notes": ["These values belong to the calculated collinear order, which may well not be the real one, and another order would have others.", "The anisotropy is for 0 K, and includes the dipolar energy. We haven't tested the orbital moments against measurements.", "The remaining notes are on the crystal's structure and ground state.", "r²SCAN puts the magnetic metals Cr, Fe and Co too low in energy beside many of their compounds, so one that has been made can seem unstable, most of all where that element is among its competing phases.", "A non-collinear magnetic order, of which none was calculated, may be lower.", "r²SCAN can give a metal moments that are too large, or that the real one lacks, and can choose the wrong order."], "caution": "The crystal's structure or ground state is in some doubt; see the notes after the results.", "values": {"anisotropy_constant_MJ_per_m3": -0.79, "anisotropy_energy_meV_per_magnetic_atom": -0.07, "easy_plane_at_right_angles_to": "c", "direction_is_clear_of_the_k_point_error": true, "field_that_turns_it_out_of_the_plane_T": 1.4, "spin_magnetisation_T": 1.45, "orbital_moments_μB": {"spins along c": {"Mn": 0.006, "Fe1": 0.043, "Fe2": 0.048, "Al": -0.002}, "spins along a": {"Mn": 0.009, "Fe1": 0.06, "Fe2": 0.054, "Al": -0.002}}}, "structure": {"cell": {"a": 3.556, "c": 15.736}, "sites": [["Mn", "4e", 0, 0, 0.2473], ["Fe", "2a", 0, 0, 0], ["Fe", "8g", 0, 0.5, 0.1225], ["Al", "2b", 0, 0, 0.5]], "relaxed_in": "r²SCAN", "starting_structure": "a calculated one from the Alexandria database"}, "ground_state": {"method": "r²SCAN", "program": "dft", "energy_above_hull_meV_per_atom": 59, "magnetic_order": "ferrimagnetic"}, "notes_on_the_results": {"notes": ["In the calculated order, spins are opposed in all of the Mn–Mn pairs at 2.52 Å and in none of the Fe1–Fe2 pairs at 2.62 Å. An element's sites are numbered as they come in the structure. The real crystal's pattern can be another.", "Spin–orbit coupling is added to the collinear state by second variation. In r²SCAN the spin moments within atomic spheres are Mn 3.30 and −3.55; Fe1 2.72; Fe2 2.75 and 2.58; Al −0.14 μB. The magnetic atoms are taken to be those of Mn, Fe1 and Fe2.", "The spins lie in the plane at right angles to c. Along c they cost 0.070 meV per magnetic atom more, so K = −0.79 MJ/m³, to within about 0.01 from the k-points and how they are summed.", "In meV per magnetic atom, the energy along a less that along c is made of −0.065 from spin–orbit coupling in second variation with smearing, −0.002 from removing the smearing and −0.003 from the dipolar fields between the atoms (without a sample's shape). Half the change in each element's spin–orbit energy is Mn −0.016, Fe −0.049, Al +0.000. That splits what two elements cause together equally between them, and would add up to the first part if second order were exact.", "Orbital moments are means over a site's atoms, projected on orthogonalised (Löwdin) atomic orbitals, in second variation, and positive where parallel to the atom's spin.", "As a magnet it has no easy axis, and so no magnetic hardness.", "The dipolar part is summed over the spin density of the run without spin–orbit coupling. It leaves out each atom's field on itself, taking an atom to be all the points that lie nearest to it. With touching spheres as the atoms, it would be −0.002 meV per magnetic atom, in place of −0.003.", "In its projected form, r²SCAN sees the spin density only along the direction that is being tested, so a tilt of the spins away from that direction has no exchange field. Symmetry lets the spins cant when they lie along some of these directions. The projected form leaves out the energy of that canting, which can exceed the whole anisotropy, and reverse its sign.", "The finest k-mesh has 4,096 points. The directions' energies are summed on it by tetrahedra, which have no smearing but converge more slowly with the k-mesh. The density, the spin and orbital moments and the elements' shares have a Gaussian smearing of 0.1 eV. The PAW data and the cutoff, of 561 eV, are the defaults of the DFT code.", "The remaining notes are on the crystal's structure and ground state.", "The crystal's relaxation moved far from the starting structure.", "In its magnetic order, a distortion shifts atoms by up to 0.05 Å, which is averaged out in the structure that is given."]}, "run_times": {"this_property": ["r²SCAN single point (8 atoms, 512 k-points, spin-polarised): 50 s on 4 vCPUs (Intel Xeon).", "NumPy and SciPy, dipolar sum over the spin density: 7 s on 4 vCPUs (Intel Xeon).", "r²SCAN single point with force-theorem magnetic anisotropy, continued from the converged state, 2 runs (8 atoms, 512 k-points, spin-polarised): 84 s and 6.5 min (4,096-point k-mesh for the non-self-consistent bands) on 4 vCPUs (Intel Xeon).", "Together these used 36 vCPU-minutes."]}}